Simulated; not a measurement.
{"formula": "HfRuPtGa", "space_group": "I-4m2", "property": "electric field gradients and quadrupole couplings", "method": {"name": "r²SCAN", "program": "dft", "known_error": "These runs use's own PAW data, which differ from the ground state's."}, "notes": ["The gradients are for atoms at rest. Vzz is the tensor's principal value of largest size. A coupling is the size of eQVzz/h, for the isotope's tabulated quadrupole moment Q (Stone, IAEA, INDC(NDS)-0833, 2021).", "Spin–orbit coupling is left out, which can move the gradients at and beside Hf and Pt. In our tests it moved some heavy elements' by next to nothing, and Bi's in Bi₂Se₃ by over half.", "We haven't compared a gradient at Pt with measurement, so the known error doesn't cover it."], "caution": "Some of these results are doubtful; see the notes after them.", "structure": {"cell": {"a": 4.205, "c": 7.093}, "sites": [["Hf", "2a", 0, 0, 0], ["Ru", "2c", 0, 0.5, 0.25], ["Pt", "2d", 0, 0.5, 0.75], ["Ga", "2b", 0, 0, 0.5]], "relaxed_in": "r²SCAN", "starting_structure": "a calculated one from the Alexandria database"}, "values": {"sites": {"Hf": {"Vzz_1e21_V_per_m2": -4.19, "asymmetry": 0.0, "isotope": "177Hf", "quadrupole_coupling_size_MHz": 342, "highest_NQR_line_MHz": 73.2}, "Ru": {"Vzz_1e21_V_per_m2": 3.73, "asymmetry": 0.0, "isotope": "101Ru", "quadrupole_coupling_size_MHz": 41.5, "highest_NQR_line_MHz": 12.4}, "Pt": {"Vzz_1e21_V_per_m2": 14.2, "asymmetry": 0.0, "Vzz_axis": "along c"}, "Ga": {"Vzz_1e21_V_per_m2": 1.0, "asymmetry": 0.0, "isotope": "69Ga", "quadrupole_coupling_size_MHz": 4.15, "highest_NQR_line_MHz": 2.08}}}, "ground_state": {"method": "r²SCAN", "program": "dft", "energy_above_hull_meV_per_atom": 41, "magnetic_order": "none"}, "notes_on_the_results": {"notes": ["By Löwdin's projections in the DFT code, Pt's d orbitals hold 8.87 electrons, and dxy + dx²−y² − (dxz + dyz)/2 − dz² is −0.05, with z along the axis of Vzz. These counts move charge from anions to cations, so they compare only between sites with like neighbours, and to about 0.03 electron. A positive imbalance makes Vzz more positive, but uneven p orbitals, which aren't counted, often outweigh it.", "The gradient at Pt is what is left of large parts that cancel.", "At Hf, Ru and Ga, a coarser mesh of k-points may change the gradient by up to a quarter, or by 0.04 × 10²¹ V/m² where it is small."]}, "run_times": {"this_property": ["r²SCAN single point with electric field gradients (4 atoms, 16,000 k-points): 4.2 min on 4 vCPUs (Intel Xeon).", "r²SCAN single point with electric field gradients on a coarser k-mesh as a check (4 atoms, 6,400 k-points): 80 s on 4 vCPUs (Intel Xeon).", "r²SCAN single point (4 atoms, 3,456 k-points): 43 s on 4 vCPUs (AMD EPYC).", "Together these used 25 vCPU-minutes."]}}